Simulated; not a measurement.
{"formula": "Tb2O3", "space_group": "Ia-3", "property": "dielectric response", "method": {"name": "r²SCAN perturbation theory, at 0 K", "program": "our DFT code", "known_error": "In our tests against measurements, in r²SCAN, electronic permittivities of main-group and closed-shell compounds were typically 4% too high (65 crystals), and static ones under 20 were 4% off (85, mostly measured at room temperature); in oxides with 4f in the core, three electronic ones were within 7% and four static ones under 30 were 1 to 22% off."}, "notes": ["The indices and the reflectance, at normal incidence, hold well below the gap and above the vibrations, and the polarisability is by Clausius and Mossotti's relation.", "Tensors have x along a and y in the plane of a and b, and a Born tensor is that of the atom at its site's listed position, with a row for each direction of the field. An element's sites are numbered in the structure's order.", "The listed frequencies are harmonic, at Γ and transverse, with each degenerate set given once. Stability away from Γ wasn't calculated.", "The remaining notes are on the crystal's structure and ground state.", "Tb is calculated as trivalent, with its 4f electrons held in the core, so their moment and levels are left out. Its PAW file is pslibrary's, regenerated with an added f projector that was set by agreement with VASP.", "Tb's filled 4f level can really lie above the anions' bands, and narrow the gap greatly.", "The gap in r²SCAN is usually too narrow, unless a real 4f level lies inside it."], "caution": "The crystal's structure or ground state is in some doubt; see the notes after the results.", "structure": {"cell": {"a": 10.676}, "sites": [["Tb", "8a", 0, 0, 0], ["Tb", "24d", 0.2822, 0, 0.25], ["O", "48e", 0.0989, 0.141, 0.6294]], "relaxed_in": "r²SCAN", "starting_structure": "a calculated one from the Materials Project"}, "values": {"static_permittivity": 13.1, "electronic_permittivity": 3.83, "ionic_permittivity": 9.24, "refractive_index": 1.96, "principal_refractive_indices": [1.957, 1.957, 1.957], "birefringence": 0.0, "reflectance_below_the_gap": 0.105, "electronic_polarisability_Å3_per_formula_unit": 8.81, "static_permittivity_tensor": [[13.1, 0, 0], [0, 13.1, 0], [0, 0, 13.1]], "electronic_permittivity_tensor": [[3.83, 0, 0], [0, 3.83, 0], [0, 0, 3.83]], "born_charges_e": [{"site": "Tb1", "mean": 3.87, "tensor": [[3.87, -0.49, -0.46], [-0.46, 3.87, -0.49], [-0.49, -0.46, 3.87]]}, {"site": "Tb2", "mean": 3.68, "tensor": [[3.51, 0, 0], [0, 3.59, 0.36], [0, 0.4, 3.95]]}, {"site": "O", "mean": -2.49, "tensor": [[-2.4, 0.01, 0.24], [0.06, -2.32, -0.27], [0.19, -0.16, -2.74]]}], "infrared_active_frequencies_cm-1": [89, 116, 127, 134, 147, 184, 224, 276, 306, 322, 345, 355, 402, 450, 476, 552], "permittivity_that_each_adds": [0.04, 0.0, 0.04, 0.11, 0.01, 0.03, 0.0, 4.94, 0.82, 0.77, 0.13, 2.09, 0.1, 0.05, 0.01, 0.1], "other_optical_frequencies_cm-1": [82, 97, 98, 102, 120, 138, 149, 176, 179, 183, 185, 300, 312, 317, 328, 345, 349, 362, 380, 385, 387, 392, 417, 431, 438, 465, 504, 528, 565, 572, 581, 589], "highest_polar_longitudinal_frequency_cm-1": 601}, "measured": ["The measured highest Raman-active phonon that isn't an LO mode is 576 cm⁻¹, at room temperature, by Raman scattering, on fragments of single crystals (Ibáñez et al., arXiv:2005.12956, 2020).", "A measured frequency includes anharmonicity, which a harmonic one leaves out, and a mode that the measurement doesn't see can lie higher.", "Measured: electronic permittivity 4.5 (cubic C-type).", "Measured: highest zone-centre phonon 576.4 cm⁻¹ (C-type cubic bixbyite, Raman scattering).", "Measured: refractive index 1.94 (ceramic).", "Measured: refractive index 1.964 (at 589 nm).", "Measured: static permittivity 13.3 (polycrystal, 298 K).", "Measured: static permittivity 13.3 (cubic, bulk value)."], "ground_state": {"method": "r²SCAN", "program": "our DFT code", "energy_above_hull_meV_per_atom": 0, "magnetic_order_without_4f_moments": "none"}, "notes_on_the_results": {"notes": ["Of the 9.24 that the ions add to the mean permittivity, 4.94 comes from the vibration at 276 cm⁻¹ (kinetic energy 89% O and 11% Tb), 2.09 from that at 355 cm⁻¹ (94% O) and 0.82 from that at 306 cm⁻¹ (93% O). The lowest vibration that adds 0.1 or more is at 134 cm⁻¹ (98% Tb), and adds 0.11. The polar vibrations' mean frequency, weighted by what each adds and taken over inverse squares, is 292 cm⁻¹. That leaves out those under 134 cm⁻¹, which together add only 0.08.", "The lowest optical vibration's kinetic energy is 96% Tb, and the highest one's 98% O.", "The structure's symmetry forbids piezoelectricity.", "The remaining notes are on the crystal's structure and ground state.", "Only estimates put some other structures of this formula higher, so one may still be lower. They rest partly on a stored DFT result in VASP's r²SCAN+rVV10, shifted by a fit to the scale of our DFT code's r²SCAN, and partly on a structure that a learned potential relaxed, and DFT didn't."]}, "run_times": {"this_property": ["Our DFT code, r²SCAN DFPT Γ-point phonons, permittivity and Born charges with their ground state (40 atoms, 3×3×3 k-mesh): 5.2 min on 16 vCPUs (AMD EPYC)."]}}